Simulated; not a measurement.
{"formula": "Tl4UO2(CO3)3", "space_group": "C2/c", "property": "band gap", "method": {"name": "HSE06, without phonons or spin–orbit coupling, but for the values that name the coupling", "program": "dft", "known_error": ""}, "notes": ["The change that spin–orbit coupling makes to the gap is from HSE06 made self-consistent with it.", "HSE06's band edges weren't searched for again with the coupling, so its gap with that may really be narrower.", "Coordinates of k are in the reciprocal axes of the conventional cell."], "caution": "The crystal's structure or ground state is in some doubt; see the notes after the results.", "values": {"band_gap_eV": 3.48, "gap_type": "direct", "valence_top_at": "Γ", "conduction_bottom_at": "Γ", "least_direct_gap_eV": 3.48, "band_gap_with_spin_orbit_eV": 3.3, "least_direct_gap_with_spin_orbit_eV": 3.3}, "structure": {"cell": {"a": 10.664, "b": 9.326, "c": 12.815, "beta": 95.22}, "sites": [["Tl", "8f", 0.1058, 0.1833, 0.0497], ["Tl", "8f", 0.1834, 0.3482, 0.3518], ["U", "4e", 0, 0.6957, 0.25], ["C", "4e", 0, 0.0029, 0.25], ["C", "8f", 0.1123, 0.4619, 0.5881], ["O", "4e", 0, 0.1378, 0.25], ["O", "8f", 0.0448, 0.0729, 0.6764], ["O", "8f", 0.0618, 0.4749, 0.1648], ["O", "8f", 0.0964, 0.3232, 0.5847], ["O", "8f", 0.1564, 0.3048, 0.8193], ["O", "8f", 0.1713, 0.4711, 0.0234]], "relaxed_in": "r²SCAN", "starting_structure": "a calculated one from the Materials Project"}, "ground_state": {"method": "r²SCAN", "program": "dft", "energy_above_hull_meV_per_atom": 0, "band_gap_eV": 2.11, "band_gap_with_spin_orbit_eV": 1.93, "magnetic_order": "none"}, "notes_on_the_results": {"notes": ["The conduction bands are as low at the zone-boundary point k = (0.5, 0.5, −0.5), to within 0.01 eV.", "A uranyl group also absorbs light from about 2.5 eV (Skrodzki et al., 2018, Sci. Rep. 8, 11629), by an excitation within the group, which a band gap leaves out.", "The remaining notes are on the crystal's structure and ground state.", "The ground state's band edges weren't searched for again with spin–orbit coupling, so its gap with that may be too wide."]}, "run_times": {"this_property": ["HSE06 single point with band energies (38 atoms, 16 k-points, bands at 3 k-points): 3.0 min on 32 vCPUs (AMD EPYC).", "HSE06 single point with band energies (38 atoms, 9 k-points, bands at 2 k-points): 3.3 min on 16 vCPUs (AMD EPYC).", "HSE06+SOC single point with band energies (38 atoms, 9 k-points, bands at 2 k-points): 30 min on 8 vCPUs (AMD EPYC).", "Together these used 6.5 vCPU-hours."]}}